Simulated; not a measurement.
{"formula": "K5AuSb2", "space_group": "R-3m", "property": "Mössbauer parameters", "of": {"nucleus": "197Au"}, "method": {"name": "r²SCAN+rVV10", "program": "dft", "known_error": "Those of linear gold(I) were 11 to 38% too small, and those of square-planar gold(III) up to 1.9 mm/s off, most of all where the measured one is near zero."}, "notes": ["Spin–orbit coupling is left out, which can move the gradients at and beside Au and Sb. In our tests it moved some heavy elements' by next to nothing, and Bi's in Bi₂Se₃ by over half.", "The line was fitted to shifts from −1.47 to +2.45 mm/s, so one outside that range may be further off.", "The remaining notes are on the crystal's structure and ground state.", "The gap in r²SCAN+rVV10 is typically 20 to 30% too narrow, by our tests.", "With spin–orbit coupling a gap in r²SCAN+rVV10 is usually too narrow, so it needn't be nearer the real one than the gap without."], "structure": {"cell": {"a": 5.89, "c": 28.599}, "sites": [["K", "3a", 0, 0, 0], ["K", "6c", 0, 0, 0.1334], ["K", "6c", 0, 0, 0.2833], ["Au", "3b", 0, 0, 0.5], ["Sb", "6c", 0, 0, 0.4077]], "relaxed_in": "r²SCAN+rVV10", "starting_structure": "a calculated one, made by putting other elements into a structure from the Materials Project or the Crystallography Open Database and relaxing it with the learned potential PET-OMat"}, "values": {"sites": {"Au": {"isomer_shift_mm_per_s": null, "quadrupole_splitting_mm_per_s": -5.44, "Vzz_1e21_V_per_m2": -51.3, "asymmetry": 0, "Vzz_axis": "along c (towards a neighbouring Sb)"}}}, "ground_state": {"method": "r²SCAN+rVV10", "program": "dft", "energy_above_hull_meV_per_atom": 0, "magnetic_order": "none"}, "notes_on_the_results": {"notes": ["The parameters are for atoms at rest. Velocities are for the γ ray of 77.3 keV. The splitting has the sign of eQVzz, for the ground level's tabulated quadrupole moment Q of +547 mb (Stone, IAEA, INDC(NDS)-0833, 2021).", "At Au the isomer shift comes out as +4.00 mm/s.", "By Löwdin's projections in the DFT code, Au's d orbitals hold 9.79 electrons, and dxy + dx²−y² − (dxz + dyz)/2 − dz² is +0.15, with z along the axis of Vzz. These counts move charge from anions to cations, so they compare only between sites with like neighbours, and to about 0.03 electron. A positive imbalance makes Vzz more positive, but uneven p orbitals, which aren't counted, often outweigh it.", "The isomer shift is against a source in Pt, from the density at the nucleus by a straight line that is fitted to the measured shifts of 12 sites. It misses those by nearly a fifth of their range, so the shift isn't given as a value.", "The remaining notes are on the crystal's structure and ground state.", "An estimate puts this formula's other structure higher. It rests on a stored DFT result in the DFT code's r²SCAN, shifted by a fit to the scale of the DFT code's r²SCAN+rVV10. Only the shift depends on a structure that a learned potential relaxed."]}, "run_times": {"this_property": ["r²SCAN+rVV10 single point with electric field gradients (8 atoms, 196 k-points): 16 s on 4 vCPUs (Intel Xeon).", "r²SCAN+rVV10 single point (8 atoms, 196 k-points): 32 s on 4 vCPUs (Intel Xeon).", "Together these used 3.2 vCPU-minutes."]}}